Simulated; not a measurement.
{"formula": "HfZr4Co5", "space_group": "P4/mmm", "property": "optical response and colour of a metal", "method": {"name": "r²SCAN", "program": "dft", "known_error": "In our tests on 21 metals, its reflectance near 633 nm missed the measured one by 4 percentage points in the median, but by 19 to 28 in copper, TiN and AuAl₂, and in an earlier test by 38 in VN."}, "notes": ["The spectrum is that of independent particles, without local fields or spin–orbit coupling. The free electrons' damping isn't calculated, but taken as 0.1 eV. The transitions between bands are smeared by 0.1 eV, and their lifetimes, which would smooth peaks and dips, are left out.", "A reflectance is a flat surface's at normal incidence, and the colour is that of its mirror reflection in daylight. They and ε are means over polarisations. The film is free-standing and has that mean ε, and the sunlight is AM1.5G. The sphere is far smaller than the wavelength, and a value for a range is a mean over photon energy.", "These are the figures of the magnetic order that is given, and can change much with that order. The plasma energy and colour can be far off if the moments are false.", "The lowest plasmon is taken as the first energy at which ε₁ rises through zero with an ε₂ under 2, or under 5 if that zero is sharp. The strongest peak of energy loss can lie far higher. Over 8 eV ε₁ often grazes zero, so the plasmon can be many eV wide, and another zero could have counted. Its energy hasn't been tested against measurement.", "The remaining notes are on the crystal's structure and ground state.", "r²SCAN puts the magnetic metals Cr, Fe and Co too low in energy beside many of their compounds, so one that has been made can seem unstable, most of all where that element is among its competing phases.", "r²SCAN can give a metal moments that are too large, or that the real one lacks, and can choose the wrong order."], "values": {"unscreened_plasma_energy_of_free_electrons_eV": 4.69, "least_unscreened_plasma_energy_over_polarisations_eV": 4.23, "polarisation_of_plasmon_and_onset": "across c", "lowest_plasmon_eV": 15.43, "interband_onset_eV": null, "reflectance_percent": {"450 nm": 50, "550 nm": 45, "633 nm": 44, "650 nm": 44}, "permittivity_at_633_nm": {"ε1": 8.7, "ε2": 16}, "interband_ε2": {"0.5 eV": 19, "0.75 eV": 20, "1 eV": 17, "1.25 eV": 14, "1.5 eV": 13, "2 eV": 15, "3 eV": 19, "5 eV": 12}, "colour_CIELAB": {"L*": 73, "a*": 1, "b*": -5, "C*": 5}, "sunlight_absorbed_by_an_opaque_piece_percent": 49, "daylight_through_a_10_nm_film_percent": 26, "width_of_hyperbolic_range_eV": 0.0, "absorption_of_a_small_sphere_in_water_um2_per_um3": {"400 to 700 nm": 11, "700 to 1350 nm": 7.6}, "mean_interband_ε2_from_800_to_2500_nm": 17}, "structure": {"cell": {"a": 3.201, "c": 15.995}, "sites": [["Hf", "1a", 0, 0, 0], ["Zr", "2g", 0, 0, 0.1989], ["Zr", "2g", 0, 0, 0.3997], ["Co", "1d", 0.5, 0.5, 0.5], ["Co", "2h", 0.5, 0.5, 0.0973], ["Co", "2h", 0.5, 0.5, 0.2989]], "relaxed_in": "r²SCAN", "starting_structure": "a calculated one from the Alexandria database"}, "ground_state": {"method": "r²SCAN", "program": "dft", "energy_above_hull_meV_per_atom": 1, "magnetic_order": "ferromagnetic"}, "notes_on_the_results": {"notes": ["The free electrons' plasma energy is 4.69 eV (4.9 across c and 4.2 along c). The plasmon is given for light polarised across c, where the crystal conducts best. That polarisation's ε₁ first rises through zero at 1.29 eV, but with an ε₂ of 14 that is too damped to count as a plasmon. The lowest zero that is sharp, or has little loss, is the plasmon at 15.43 eV.", "Up to 8 eV, the mean ε₂ of the transitions between bands has a local peak of 21 at 2.8 eV. For light polarised across c, the ε₂ of the transitions between bands is already over 1 at 0.3 eV, the lowest energy that is looked at, so no onset is given. A clear window, in which it stays under 1 just above the plasmon, is looked for only where the plasmon lies under 5 eV.", "Between 0.5 and 5 eV, a small sphere of it in water absorbs with its most prominent peak at 1.34 eV, where its cross-section for each volume is 9.3 μm² per μm³ and ε is 1.2 + 14i. By 5 eV that cross-section has risen further, to 44. The sphere's plasmon needs ε₁ near −3.5 and a small ε₂."]}, "run_times": {"this_property": ["r²SCAN single point with independent-particle optics (10 atoms, 512 k-points, 128-point k-mesh for the optics, 186 bands, k·p interpolation between the k-points, spin-polarised): 3.8 min on 4 vCPUs (AMD EPYC)."]}}